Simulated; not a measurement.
{"formula": "Ta2Ru3Sn2", "space_group": "R3m", "property": "dielectric response", "method": {"name": "r²SCAN perturbation theory, at 0 K", "program": "dft", "known_error": "In our tests against measurements, in r²SCAN, electronic permittivities over 5, in transition metals' compounds, were typically 16% too high (12 crystals), and static ones over 40 were from 6 to 130% too high, the largest worst (8, mostly measured at room temperature)."}, "notes": ["In our tests on crystals that have gaps under 1.5 eV and no Pb or Bi, the electronic permittivity was up to 40% off.", "The indices and the reflectance, at normal incidence, hold well below the gap and above the vibrations, and the polarisability is by Clausius and Mossotti's relation. A single permittivity is a mean over directions, and the single index and the reflectance follow from the mean electronic permittivity. The principal indices are listed lowest first, and the birefringence is their spread.", "Tensors have x along a and y in the plane of a and b, and a Born tensor is that of the atom at its site's listed position, with a row for each direction of the field. An element's sites are numbered in the structure's order.", "The listed frequencies are harmonic, at Γ and transverse, with each degenerate set given once. Stability away from Γ wasn't calculated.", "The static permittivity is for a cell that keeps its shape, so it leaves out any part from a piezoelectric strain.", "The values leave out spin–orbit coupling.", "The remaining notes are on the crystal's structure and ground state.", "In an intermetallic compound, boride, carbide or silicide of a transition metal, the gap in r²SCAN can be too wide as well as too narrow."], "caution": "Some of these results are doubtful; see the notes after them.", "structure": {"cell": {"a": 4.431, "c": 21.524}, "sites": [["Ta", "3a", 0, 0, 0], ["Ta", "3a", 0, 0, 0.4939], ["Ru", "3a", 0, 0, 0.1239], ["Ru", "3a", 0, 0, 0.6198], ["Ru", "3a", 0, 0, 0.8724], ["Sn", "3a", 0, 0, 0.254], ["Sn", "3a", 0, 0, 0.743]], "relaxed_in": "r²SCAN", "starting_structure": "a calculated one from the Open Quantum Materials Database"}, "values": {"static_permittivity": 49.2, "electronic_permittivity": 24.7, "ionic_permittivity": 24.5, "refractive_index": 4.97, "principal_refractive_indices": [4.864, 5.022, 5.022], "birefringence": 0.159, "reflectance_below_the_gap": 0.442, "electronic_polarisability_Å3_per_formula_unit": 25.9, "static_permittivity_tensor": [[50.8, 0, 0], [0, 50.8, 0], [0, 0, 46.0]], "electronic_permittivity_tensor": [[25.2, 0, 0], [0, 25.2, 0], [0, 0, 23.7]], "born_charges_e": [{"site": "Ta1", "mean": 5.76, "tensor": [[4.92, 0, 0], [0, 4.92, 0], [0, 0, 7.45]]}, {"site": "Ta2", "mean": 6.82, "tensor": [[7.74, 0, 0], [0, 7.74, 0], [0, 0, 4.96]]}, {"site": "Ru1", "mean": -7.3, "tensor": [[-7.28, 0, 0], [0, -7.28, 0], [0, 0, -7.34]]}, {"site": "Ru2", "mean": -7.76, "tensor": [[-7.7, 0, 0], [0, -7.7, 0], [0, 0, -7.89]]}, {"site": "Ru3", "mean": -4.53, "tensor": [[-4.88, 0, 0], [0, -4.88, 0], [0, 0, -3.84]]}, {"site": "Sn1", "mean": 3.8, "tensor": [[4.42, 0, 0], [0, 4.42, 0], [0, 0, 2.57]]}, {"site": "Sn2", "mean": 3.22, "tensor": [[2.78, 0, 0], [0, 2.78, 0], [0, 0, 4.09]]}], "infrared_active_frequencies_cm-1": [111, 130, 145, 153, 157, 170, 186, 201, 219, 234, 237, 240], "permittivity_that_each_adds": [0.91, 2.87, 0.97, 4.34, 1.53, 2.18, 4.29, 0.94, 2.46, 1.5, 2.16, 0.32], "other_optical_frequencies_cm-1": [], "highest_polar_longitudinal_frequency_cm-1": 279}, "ground_state": {"method": "r²SCAN", "program": "dft", "energy_above_hull_meV_per_atom": 0, "magnetic_order": "none"}, "notes_on_the_results": {"notes": ["The k-mesh may be coarse for the vibrations. It wasn't refined further, since a small error in their forces would change the static permittivity by under 4%.", "The least direct gap is only 1.10 eV in r²SCAN, whose gaps are usually too narrow, so the electronic permittivity and the figures that grow with it may be too large. In our tests r²SCAN's ε∞ was 7% above measurement in GaAs, but 29% in Cu₂O, whose band edge has d states.", "Of the 24.5 that the ions add to the mean permittivity, 4.34 comes from the vibration at 153 cm⁻¹ (kinetic energy 52% Ta and 39% Sn), 4.29 from that at 186 cm⁻¹ (71% Ru and 19% Sn) and 2.87 from that at 130 cm⁻¹ (40% Sn, 39% Ta and 21% Ru). The lowest vibration that adds 0.1 or more is at 111 cm⁻¹ (59% Ta, 21% Ru and 20% Sn), and adds 0.91. The polar vibrations' mean frequency, weighted by what each adds and taken over inverse squares, is 167 cm⁻¹.", "The lowest optical vibration's kinetic energy is 59% Ta, 21% Ru and 20% Sn, and the highest one's 92% Ru."]}, "run_times": {"this_property": ["r²SCAN DFPT Γ-point phonons, permittivity and Born charges with their ground state (7 atoms, 196 k-points, further k-points of its own for the field's response): 32 s on 16 vCPUs (AMD EPYC)."]}}